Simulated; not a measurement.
{"formula": "CdSnSbAs", "space_group": "Cc", "property": "lattice thermal conductivity", "of": {"temperature_K": 300}, "method": {"name": "the phonons' Boltzmann equation with three-phonon, four-phonon and isotope scattering but none by electrons, and wave-like tunnelling between branches, on forces from r²SCAN+rVV10", "program": "The DFT code, phono3py 4.13 and FourPhonon 1.3, with our own scripts for the force constants", "known_error": "In our test of r²SCAN near 300 K on 44 crystals that are bonded in three dimensions, it lay typically 13% above single crystals' measured values and 50% above polycrystals', and one in ten was off by a factor of 2. None of those was a metal or a magnet, or held hydrogen."}, "notes": ["Sb and As are ordered here on sites with like surroundings, over which a real sample may mix them at random. The conductivity is the ordered model's. Scattering by disorder is left out, so the disordered alloy's may be several times lower, above all where it mixes unlike masses.", "The conductivity is a mean over directions, for the perfect lattice as it is at 0 K, whether or not that survives to this temperature.", "The force constants were fitted to the forces in 178 randomly displaced supercells, without the long-range forces of Born charges, which need a gap.", "The strongest bonds set the cubic forces' share, which says little of a loosely held atom.", "The carriers' medians are weighted by the heat that each mode carries, and that of the free path needn't be the product of the other two. These medians follow whichever modes still carry the heat, so more scattering can raise them.", "Branches are counted from the lowest at each wavevector.", "The phonons' mesh has 1,458 wavevectors, and a listed mode's share of the heat is that of all its equivalent wavevectors together. The modes nearest Γ also stand for the longer waves that the mesh misses, so their shares, and those of the lowest frequencies, depend on the mesh. The four-phonon rates are sampled at random, so the lifetime and share of a mode that is scattered mostly that way can be far off.", "Tunnelling between branches is in the conductivity, and is left out of the shares of the heat and of the medians.", "The grains' walls are taken to scatter every phonon. The values by axis within one grain have the bulk crystal's tunnelling.", "The heat capacity and the diffusivity too are the vibrations' alone.", "The supercells' electrons are smeared by 0.2 eV, which weakens any anomaly that comes from the Fermi surface.", "Wavevectors q are in the reciprocal axes of the conventional cell. After ≡ comes the shortest equivalent one.", "The values leave out spin–orbit coupling."], "caution": "The crystal's structure or ground state is in some doubt; see the notes after the results.", "structure": {"cell": {"a": 8.949, "b": 8.951, "c": 7.598, "beta": 125.32}, "sites": [["Cd", "4a", 0, 0.1382, 0], ["Sn", "4a", 0.0237, 0.3849, 0.5001], ["Sb", "4a", 0.1389, 0.1237, 0.7504], ["As", "4a", 0.1379, 0.3771, 0.2497]], "relaxed_in": "r²SCAN+rVV10", "starting_structure": "a calculated one from the Open Quantum Materials Database"}, "values": {"conductivity_W_per_m_K": 5.0, "conductivity_by_axis_W_per_m_K": {"a": 5.0, "b": 4.6, "c": 5.1}, "principal_conductivities_W_per_m_K": [4.6, 5.0, 5.4], "isotopically_pure_conductivity_W_per_m_K": 5.1, "conductivity_in_100_nm_grains_W_per_m_K": 2.2, "conductivity_by_axis_within_one_100_nm_grain_W_per_m_K": {"a": 2.3, "b": 2.2, "c": 2.1}, "frequency_below_which_heat_is_carried_in_100_nm_grains_cm-1": {"50%": 41, "90%": 98}, "percent_of_heat_by_the_lowest_three_branches_in_100_nm_grains": 49, "lattice_thermal_diffusivity_mm2_per_s": 3.9, "isochoric_heat_capacity_MJ_per_m3_K": 1.28, "heat_carriers": {"median_free_path_nm": 190, "median_speed_km_per_s": 1.9, "median_lifetime_ps": 95, "percent_of_heat_capacity_that_carries_half_the_heat": 0.46}, "frequency_below_which_heat_is_carried_cm-1": {"50%": 24, "90%": 73}, "percent_of_heat_by_frequency_cm-1": {"0 to 20": 34, "20 to 30": 30, "30 to 40": 11, "40 to 50": 7, "50 to 60": 6, "60 to 70": 2, "70 to 80": 2, "80 to 90": 2, "90 to 100": 2, "over 100": 4}, "percent_of_heat_by_branch": {"1": 28, "2": 26, "3": 21, "4": 2, "5": 4, "6": 3, "7 to 24": 16}, "modes_that_carry_the_most_heat": [{"branch": 3, "at": "q = (1/9, 1/9, −1/9)", "equivalent_wavevectors": 4, "frequency_cm-1": 24, "speed_km_per_s": 3.6, "lifetime_ps": 140, "percent_of_heat": 2.7}, {"branch": 3, "at": "q = (1/9, 1/9, 0)", "equivalent_wavevectors": 4, "frequency_cm-1": 24, "speed_km_per_s": 3.6, "lifetime_ps": 140, "percent_of_heat": 2.7}, {"branch": 3, "at": "q = (1/9, 0, 0)", "equivalent_wavevectors": 2, "frequency_cm-1": 20, "speed_km_per_s": 3.9, "lifetime_ps": 190, "percent_of_heat": 2.6}, {"branch": 3, "at": "q = (1/9, 0, −1/9)", "equivalent_wavevectors": 2, "frequency_cm-1": 20, "speed_km_per_s": 3.9, "lifetime_ps": 180, "percent_of_heat": 2.5}, {"branch": 3, "at": "q = (0, 0, 1/9)", "equivalent_wavevectors": 2, "frequency_cm-1": 21, "speed_km_per_s": 3.4, "lifetime_ps": 220, "percent_of_heat": 2.4}, {"branch": 3, "at": "q = (0, 1/9, 0)", "equivalent_wavevectors": 2, "frequency_cm-1": 16, "speed_km_per_s": 3.8, "lifetime_ps": 220, "percent_of_heat": 2.3}, {"branch": 1, "at": "q = (1/9, 1/9, 0)", "equivalent_wavevectors": 4, "frequency_cm-1": 11, "speed_km_per_s": 2.1, "lifetime_ps": 300, "percent_of_heat": 2.0}, {"branch": 1, "at": "q = (1/9, 1/9, −1/9)", "equivalent_wavevectors": 4, "frequency_cm-1": 11, "speed_km_per_s": 2.1, "lifetime_ps": 280, "percent_of_heat": 1.8}], "heat_capacity_weighted_anharmonic_linewidth_percent_of_frequency": 1.8, "cubic_forces_at_classical_thermal_displacements_percent_of_harmonic": 19, "four_phonon_percent_of_heat_carrying_phonons_scattering": 18, "tunnelling_percent_of_conductivity": 2}, "ground_state": {"method": "r²SCAN+rVV10", "program": "dft", "energy_above_hull_meV_per_atom": 9, "magnetic_order": "none"}, "notes_on_the_results": {"notes": ["The direction of the lowest principal value lies along b.", "In r²SCAN+rVV10 the crystal has no gap, or one of under 0.1 eV. Heat that electrons carry, which is most of a good metal's, is left out, and so is their scattering of phonons. In our test, InAs, InSb and black phosphorus, whose calculated gaps are under 0.1 eV, came within 13% of their measured conductivities. Cu, TiC and θ-TaN came within 15% of the lattice's part in published calculations that have that scattering, but W was 4 times as high. Al was about 2 to 3.5 times as high as published even without it. TiN, HfN, TaC and NbC, which were checked for their high values, were 4 to 9 times as high as published lattice parts.", "The conductivity would be 24% higher without four-phonon scattering, and 1% lower in the relaxation-time approximation.", "Our own correction for the longest sound waves, which phono3py's mesh samples poorly, gives 15% of the conductivity.", "Tunnelling isn't calculated again for the mean values without four-phonon scattering, with one isotope of each element and in grains, but is held at 0.08 W/(m K).", "By the fitted force constants, the lowest optical mode at Γ is 36 cm⁻¹, with 50% of its kinetic energy on Cd, 26% on Sb, 13% on Sn and 11% on As; and the lowest mode of the waves that double the cell, at the zone-boundary point q = (1, 0, 0) ≡ (0, 1, 0), is 31 cm⁻¹, with 45% of its kinetic energy on Cd, 34% on Sb and 13% on Sn. Under 40 cm⁻¹ the fit can be off by tens of cm⁻¹, and can hide a weak instability.", "A separate calculation of its harmonic spectrum, by frozen waves, found no imaginary mode at its own wavevectors.", "The remaining notes are on the crystal's structure and ground state.", "The ground state's bands, in r²SCAN+rVV10, touch or overlap only slightly, and that functional can close a real gap."]}, "run_times": {"this_property": ["Drawing of randomly displaced supercells: 2 s on 4 vCPUs (AMD EPYC).", "r²SCAN+rVV10 single point, 182 runs: from 16 s (24 atoms, 24 k-points) to 96 s (40 atoms, 60 k-points) on 16 vCPUs (AMD EPYC), summing to 99 min.", "phono3py and FourPhonon, phonon Boltzmann transport with three-phonon scattering and randomly sampled four-phonon processes, after a fit of force constants to given forces (8 atoms, 1,458 three-phonon q-points): 5.3 min on 16 vCPUs (AMD EPYC).", "Together these used 28 vCPU-hours."]}}